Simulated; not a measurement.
{"formula": "Al2SbTe4", "space_group": "P4/nnc", "property": "relaxed structure and formation energy", "method": {"name": "r²SCAN+rVV10", "program": "dft"}, "notes": ["A learned potential took the relaxation's first steps, and DFT finished it. No distortion of lower symmetry was looked for, except any that an order of spins or orbitals brings, so the crystal may be unstable against one.", "The values with spin–orbit coupling rest on a further run, with no atom moved. All the others leave it out.", "The hull is built from a list of measured and predicted phases of these elements, in the same method. Most of those were relaxed by a learned potential and then loosely by DFT, which in a few left the potential's cell as it was.", "A label such as Al1 counts that element's sites, in the structure's order.", "The formation energy is relative to fcc Al, rhombohedral Sb and trigonal Te.", "Our list of phases has no other structure of this formula, so none was compared.", "The gap in r²SCAN+rVV10 is typically 20 to 30% too narrow, by our tests.", "With spin–orbit coupling a gap in r²SCAN+rVV10 is usually too narrow, so it needn't be nearer the real one than the gap without."], "caution": "Some of these results are doubtful; see the notes after them.", "structure": {"origin_choice": 2, "cell": {"a": 8.251, "c": 13.452}, "sites": [["Al", "4c", 0.25, 0.75, 0.75], ["Al", "4d", 0.25, 0.75, 0], ["Sb", "4e", 0.25, 0.25, 0.1367], ["Te", "16k", 0.0709, 0.5815, 0.1259]], "relaxed_in": "r²SCAN+rVV10", "before_relaxation": {"source": "a guess, made by putting other elements into another crystal's structure, and relaxing or resizing it with learned potentials", "space_group": "P4/nnc", "origin_choice": 2, "cell": {"a": 8.406, "c": 13.471}, "sites": [["Al", "4c", 0.25, 0.75, 0.75], ["Al", "4d", 0.25, 0.75, 0], ["Sb", "4e", 0.25, 0.25, 0.139], ["Te", "16k", 0.0779, 0.5805, 0.126]]}}, "values": {"formation_energy_eV_per_atom": -0.411, "energy_above_hull_meV_per_atom": 0, "cohesive_energy_eV_per_atom": 3.31, "band_gap_eV": 1.62, "gap_is_direct": false, "least_direct_gap_eV": 1.78, "density_g_per_cm3": 4.98, "volume_Å3_per_atom": 32.7, "magnetic_order": "none", "formation_energy_with_spin_orbit_eV_per_atom": -0.401, "band_gap_with_spin_orbit_eV": 1.44, "least_direct_gap_with_spin_orbit_eV": 1.62, "dimensions_of_bonding": 3, "is_polar": false, "nearest_neighbours_Å": {"Al–Te": 2.63, "Sb–Sb": 3.05}, "neighbours": {"Al1": "4 Te at 2.63 Å [AlTe₄ tetrahedron, angles 101 to 116°]", "Al2": "4 Te at 2.64 Å [AlTe₄ tetrahedron, angles 100 to 114°]", "Sb": "1 Sb at 3.05 Å and 4 Te at 3.11 Å [SbTe₄, flat, with angles of 90 and 175°]", "Te": "2 Al at 2.63 and 2.64 Å (79° apart) and 1 Sb at 3.11 Å"}, "shortest_distances_of_other_pairs_Å": {"Al–Al": 3.36}, "lowest_mixture_of_other_formulas": [{"formula": "Al2Te3", "space_group": "P2_1/c", "share_of_atoms": 0.714, "formation_energy_eV_per_atom": -0.526, "structure_is_from": "the Materials Project"}, {"formula": "Sb8Te9", "space_group": "R-3m", "share_of_atoms": 0.27, "formation_energy_eV_per_atom": -0.115}, {"formula": "Sb", "share_of_atoms": 0.016}], "energy_above_that_mixture_meV_per_atom": -4}, "notes_on_the_results": {"notes": ["Through its 4 Te, each Al shares edges with 2 Al, and corners with 4 Sb. Through its 4 Te, Sb shares corners with 8 Al.", "The relaxed crystal is itself among the listed phases, one built by analogy with a form of BiAl₂Se₄.", "No moments survive from a start with parallel spins.", "The band gap is indirect, from M to a point near k = (0.18, 0.18, 0). The least direct gap lies at a point near k = (0.2, 0.2, 0). Here k is in the reciprocal axes of the conventional cell.", "Its band edges weren't searched for again with spin–orbit coupling, so its gap with that may be too wide."], "on_the_method": {"known_error": "On compounds with a large volume per atom in our tests, it missed measured formation enthalpies by 0.06 eV per atom and volumes by 1.7% on average. Its competing phases and elements may have used any of our builds. Put on one zero, their energies agreed within 0.13 meV per atom in nine of ten, but about one magnetic run in fifty ended in another state."}}, "run_times": {"relaxation_and_ground_state": ["The learned potential PET-MAD, first guess at the structure, which DFT may not use (28 atoms): 10 s on 4 vCPUs (AMD EPYC).", "r²SCAN+rVV10 single point, 2 runs (28 atoms): 17 s (18 k-points, spin-polarised) and 17 s (75 k-points) on 16 vCPUs (AMD EPYC).", "r²SCAN+rVV10 single point (28 atoms, 8 k-points): 17 s on 4 vCPUs (AMD EPYC).", "r²SCAN+rVV10 relaxation (28 atoms, 18 k-points, 7 steps): 18 s on 16 vCPUs (AMD EPYC).", "r²SCAN+rVV10 single point with band energies, 3 runs (28 atoms, 18 k-points): from 16 s (bands at 13 k-points) to 31 s (bands at 46 k-points) on 16 vCPUs (AMD EPYC), summing to 70 s.", "r²SCAN+rVV10+SOC single point with band energies (28 atoms, 8 k-points, bands at 13 k-points): 33 s on 16 vCPUs (AMD EPYC).", "Together these used 43 vCPU-minutes."]}}